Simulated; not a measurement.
{"step": "Al(CH3)2Cl* → Al(CH3)Cl* + CH3*", "covered_by": "Ru*, 24 in the cell, or 22.3 a nm²", "face": "RuAl(100)", "about": "Part of a network of reactions for the thermal atomic layer deposition of RuAl on itself. The slab was cut from the crystal at rev-vdW-DF2's lattice (a = 2.993 Å), and is 8.8 Å thick, with its lowest 57% of atoms held and Al outermost. In rev-vdW-DF2 it had the lowest surface energy of 8 endings of 5 low-index faces that aren't polar, each in its smallest cell, at chemical potentials midway between those of the film's equilibria with its two neighbouring solids. In rev-vdW-DF2's tests of this slab with Cl, CO and an adatom, a finer k-mesh than the energies' moved an energy of adsorption by up to 0.02 eV (0.9%), a wider cell (where the site was the same) by 0.02 eV (0.9%), and more held layers by 0.02 eV (1.2%), where the percentages are of those energies' mean size.", "method": "Plane-wave PAW DFT in our DFT code. rev-vdW-DF2 made the structures and vibrations, from starts that learned potentials proposed, and r²SCAN+rVV10, optB88-vdW and RPBE are single points on those structures. optB88-vdW is close kin to rev-vdW-DF2, so their agreement shows little. RPBE has no dispersion, so it binds large fragments too weakly, to the slab and to each other. A star marks what is adsorbed. Energies are electronic, with no zero-point energy unless they say so. PET-MAD ran with D3 dispersion. The slab is Al48Ru36, with its lowest 48 atoms held, in a cell of 1.07 nm² by 30 Å, with a dipole correction. Its k-mesh is 2×2 shifted for structures and 3×3 for energies, which are extrapolated from a Gaussian smearing of 0.2 eV. Each energy had a search for lower electronic states. rev-vdW-DF2's also tested for a magnet, and the other methods have spin only where it found one. In a bond or a structure the slab's atoms are marked (s) and the layer's (l), and z is from the slab's highest atom under the layer alone. Atoms count as bonded within 1.22 times the sum of their covalent radii plus 0.1 Å, and hollows of different stacking aren't told apart. Wavenumbers are with the slab held still, so by the reduced mass the stretch of a bond to one of its atoms is too low, by up to about half where that atom is much the lighter. The layer is held still too, so the stretch of a heavy atom's bond to one of its light atoms can be several times too low. The layer serves as the surface. Its atoms stay near their places in the lowest arrangement found in which all touch the slab, and none of the slab's moves by over about 1.8 Å. Each energy is taken against that layer alone. Whatever the equation names is added to the whole layer. Whether such a layer would form, or last at a process's temperature, isn't tested here. Each reactant and product is at its lowest found, in a cell of its own with the whole layer.", "the_layer_alone_in_rev-vdW-DF2": {"copies_by_their_bonds": {"Ru to 4 Al and 1 Ru": 12, "Ru to 1 Al": 12}, "contacts_of_bonding_length_between_copies": {"Ru–Ru": 96}}, "search": "The learned potential PET-MAD began 18 scans and 40 guesses with the bonds half made, and refined the lowest. Another search began from a low pose of Al(CH3)2Cl* that DFT had relaxed. DFT tried only the lowest few paths, and a lower one may exist. Moves between sites are taken to be faster than the step.", "known_errors": ["Against 15 barriers of small molecules on Ru, Rh, Ir and NiAl, derived from measurements (three are those of functionals that match molecular beams, one of them RPBE), the mean absolute error was 0.41 eV (46% of the mean size) in rev-vdW-DF2, 0.50 (55%) in r²SCAN+rVV10, 0.35 (39%) in optB88-vdW and 0.16 (18%) in RPBE. On average rev-vdW-DF2 put the 7 from the gas 0.56 eV (77%) too low, the 5 splittings on the surface 0.29 eV (31%) too low and the 3 recombinations 0.28 eV (22%) too high. In rev-vdW-DF2, 29 differences between them of over 0.2 eV (0.87 on average) were 58% off, and 86% had the right sign. So rev-vdW-DF2 missed our pass mark (0.2 eV and 25%, with differences under 50% off and 85% right in sign). RPBE met it. Trends between faces are barely tested. No measured case had a halogen, a precursor or a large ligand, or was on Mo or a silicide.", "In all 26 whole reactions that were checked against tabulated enthalpies (of metal halides, carbonyls and RuO₄), all four methods put the way from the gaseous precursor to the film too far uphill, by a mean 1.6 to 1.9 eV a molecule (47% to 57% of the mean size). Their spread doesn't show this error, and how it's shared among the steps is unknown.", "That check is of clean faces. Among spectators only two values were checked, water's binding among O on Ru and CO's barrier to burning among O on Rh (with 0.44 of a layer, against the measured 0.5), and the mean absolute error was 0.18 eV (20% of the mean size) in rev-vdW-DF2, 0.33 (37%) in r²SCAN+rVV10, 0.18 (21%) in optB88-vdW and 0.27 (30%) in RPBE. These are too few for a pass.", "A lower arrangement may exist. A fragment that is no step's reactant has seldom had such a start.", "Of 161 random states and tops on covered faces, a search twice as long from another seed found one lower by over 0.1 eV for 29 (18%), by 1.12 eV at most, and only a higher one for 25. It found one for 1 of the 2 that had none.", "In 14 random cases with no spin in the narrower cells, VASP's r²SCAN+rVV10 gave the saddles' heights over their two ends within 0.008 eV of this program's on average (1.0% of their mean size), and 0.04 eV at worst."], "outcome": "The top is a saddle that was converged on DFT's forces, with a negative curvature along its mode. DFT relaxations from its two sides gave the structures before and after it. Those could stop at 0.05 eV/Å, so either may be a shelf and no true minimum. The saddle's mode hardly changes the reacting Al–C distance, so it's mainly another motion, such as a turn, a slide or an approach to the slab.", "top_above_the_reactants_eV": {"covered": {"rev-vdW-DF2": 0.04, "r²SCAN+rVV10": 0.09, "optB88-vdW": 0.05, "RPBE": 0.09, "range": "0.05 eV, of values near zero (0.05 eV without RPBE)"}, "clean": {"rev-vdW-DF2": 0.88, "r²SCAN+rVV10": 1.2, "optB88-vdW": 0.81, "RPBE": 0.79}}, "top_above_the_free_molecule_eV": {"covered": {"r²SCAN+rVV10": -3.44, "optB88-vdW": -3.51, "RPBE": -1.59, "signs": "agree"}, "clean": {"rev-vdW-DF2": -0.9, "r²SCAN+rVV10": -0.75, "optB88-vdW": -0.98, "RPBE": -0.1}}, "rise_of_the_top_from_the_clean_face_eV": {"r²SCAN+rVV10": -2.69, "optB88-vdW": -2.53, "RPBE": -1.5, "signs": "agree"}, "rates": {"about": "By transition-state theory, at kT/h over the highest in free energy of the top and the two sides, with no tunnelling, diffusion or count of equivalent paths. Where two fragments meet, a constant is per site, and is to be multiplied by both coverages. The adsorbate's atoms vibrate harmonically on a rigid slab, with imaginary modes and those under 50 cm⁻¹ raised to that, which understates the entropy of what is loosely bound. They leave out the layer's own vibrations and the entropy of its arrangements. The products apart have no energy here, so no rise to them is counted.", "°C": [200, 300, 400], "forward": {"rev-vdW-DF2_zero_point_change_to_the_top_eV": -0.02, "rev-vdW-DF2_prefactor_over_the_top_at_300_°C_per_s": "3.9e+12", "log10_rate_constant_per_s": {"rev-vdW-DF2": [12.4, 12.4, 12.5], "r²SCAN+rVV10": [11.9, 12.0, 12.1], "optB88-vdW": [12.2, 12.3, 12.4], "RPBE": [11.8, 12.0, 12.1], "range": [0.6, 0.4, 0.4], "range_without_RPBE": [0.5, 0.4, 0.4]}}}, "in_rev-vdW-DF2": {"apart": {"Al(CH3)2Cl*": "Al to 2 Ru; C to 1 Ru; Cl to 2 Ru", "CH3*": "C to 2 Ru; H to 1 Ru"}, "along_the_path": {"before": {"eV_against_the_top_on_the_structures_mesh": -0.03, "parting_Al1–C6_Å": 2.23, "bonded": "Al to 2 Ru; C to 1 Ru; Cl to 2 Ru"}, "top": {"eV_against_the_top_on_the_structures_mesh": 0.0, "parting_Al1–C6_Å": 2.37, "bonded": "Al to 2 Ru; C to 1 Ru; Cl to 2 Ru"}, "after": {"eV_against_the_top_on_the_structures_mesh": -0.52, "parting_Al1–C6_Å": 2.97, "bonded": "Al to 4 Ru; C to 2 Ru; H to 1 Ru; Cl to 3 Ru"}}, "at_the_top": {"bonds_to_the_slab_Å": {"Al1–Ru(l)": [2.45, 2.65], "C6–Ru(l)": [2.16], "Cl10–Ru(l)": [2.48, 2.51]}, "own_bonds_Å": {"Al1–C2": 1.96, "Al1–C6": 2.37, "Al1–Cl10": 2.46}, "bader_charge_e": 0.3, "bader_charges_e": {"Al1": 2.04, "C2": -0.7, "C6": -0.46, "Cl10": -0.63}, "work_function_eV": {"the_layer_alone": 5.1, "with_it": 4.65}, "moment_of_the_cell_μB": {"the_layer_alone": 11.41, "with_it": 1.73}, "wavenumbers_cm-1": "100i 55 83 110 119 127 132 156 184 229 253 275 414 561 625 638 654 667 1176 1188 1350 1356 1397 1404 2791 2893 2930 2958 3006 3013", "structure_Å": "Al1 0.00 0.00 5.21; C2 -0.76 0.07 7.02; H3 0.01 0.12 7.80; H4 -1.38 -0.83 7.20; H5 -1.41 0.95 7.11; C6 1.31 -1.96 5.35; H7 2.35 -2.31 5.25; H8 0.66 -2.84 5.54; H9 1.31 -1.38 6.30; Cl10 1.76 1.72 5.38; Ru(l) 1.18 -1.38 3.28; Ru(l) -1.10 0.18 3.03; Ru(l) 0.63 2.43 3.26; Ru(l) 2.79 0.84 3.31"}}, "notes": ["Past the top further bonds part, to give Al(CH3)* + CH3* + Cl*, so the path doesn't end at the equation's products."], "doubts": ["Some of these results are doubtful; see the notes after them."], "notes_on_the_results": {"doubts": ["Al(CH3)2Cl* moves distant atoms of the slab or the layer by up to 0.48 Å, so its energy may include a change of the face itself.", "Al(CH3)2Cl* has a moment in r²SCAN+rVV10 that differs from rev-vdW-DF2's by over 2 μB, so that energy may include the slab's own magnetism.", "On PET-MAD 82 of 112 starts of Al(CH3)2Cl* broke up, so it may split as it lands. Its state is only the lowest that stayed whole.", "CH3* moves distant atoms of the slab or the layer by up to 0.48 Å, so its energy may include a change of the face itself.", "The top moves distant atoms of the slab or the layer by up to 0.49 Å, so its energy may include a change of the face itself.", "The top has a moment in r²SCAN+rVV10 that differs from rev-vdW-DF2's by over 2 μB, so that energy may include the slab's own magnetism.", "The layer itself may not last. In rev-vdW-DF2 a structure of it in which a copy rose out of contact with the slab lay 0.42 eV lower, and was set aside.", "The layer alone has a moment in r²SCAN+rVV10 that differs from rev-vdW-DF2's by over 2 μB, so that energy may include the slab's own magnetism."]}, "run_times": ["a search for a fragment's layers with the learned potential PET-MAD (109 atoms): 1,472 s on 16 vCPUs (AMD EPYC).", "anneals by molecular dynamics, and relaxations with a learned potential, and not DFT (108 atoms): 94 s on one shared H100.", "relaxations with a learned potential, and not DFT (108 atoms): 1 s on one shared H100.", "rev-vdW-DF2 relaxation of a slab in our DFT code, 4 runs (108 atoms): 149 to 585 s each on 16 vCPUs (AMD EPYC).", "rev-vdW-DF2 single point on a slab in our DFT code, with a search for lower electronic states, 3 runs (108 to 118 atoms): 185 to 682 s each on 32 vCPUs (AMD EPYC).", "a search for a fragment's poses with the learned potential PET-MAD (118 atoms): 1,163 s on 16 vCPUs (Intel Xeon).", "a search for a step's saddles with the learned potential PET-MAD, 2 runs (118 atoms): 1,066 to 1,680 s each on 16 vCPUs (Intel Xeon).", "rev-vdW-DF2 search for a saddle and its ends in our DFT code, with the learned potential PET-MAD choosing the steps, 2 runs (118 atoms): 1,792 to 2,323 s each on 16 vCPUs (AMD EPYC).", "r²SCAN+rVV10 single point on a slab in our DFT code, with a search for lower electronic states, 2 runs (108 to 118 atoms): 306 to 1,313 s each on 32 vCPUs (AMD EPYC, Intel Xeon).", "optB88-vdW single point on a slab in our DFT code, with a search for lower electronic states, 2 runs (108 to 118 atoms): 135 to 406 s each on 32 vCPUs (AMD EPYC).", "RPBE single point on a slab in our DFT code, with a search for lower electronic states, 2 runs (108 to 118 atoms): 267 to 452 s each on 32 vCPUs (AMD EPYC).", "rev-vdW-DF2 single point on a slab in our DFT code, with a search for lower electronic states (108 atoms): 555 s on 16 vCPUs (Intel Xeon).", "rev-vdW-DF2 force constants of an adsorbate by finite differences in our DFT code, 2 runs (118 atoms): 968 to 1,570 s each on 16 vCPUs (AMD EPYC, Intel Xeon)."]}